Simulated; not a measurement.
{"formula": "La6Cu2Zn", "space_group": "Immm", "property": "orbital make-up of the electronic states", "method": {"name": "r²SCAN, with Löwdin's projections of the states", "program": "our DFT code", "known_error": "In our tests on 61 crystals, our DFT code and VASP agreed within 0.05 eV on a centre and 1 point on a share nine times in ten, but another choice of orbitals often changes a share by 10 to 60% of itself, and typically moves a centre by 0.1 eV, or by 0.3 for an early metal's d and 0.7 for a metal's p."}, "notes": ["Our DFT code projects the states on free atoms' orbitals, made orthogonal by Löwdin's method, and our own script averages over energy, so counts and shares are approximate.", "A shell's centre is the mean energy of the middle 80% of its filled states, over all its element's atoms, and its marks are the means around their 10% and 90% points. Its count includes its share of the bonds, so a formally empty shell has one too.", "In our tests against measurement (in arXiv:1505.05245 and arXiv:2007.11150), r²SCAN put the d states of Zn and Cd 1.6 to 3.2 eV too high.", "Energies are from the Fermi level, and states are counted down to −12 eV, or −17 for La 5d and Zn 3d. A shell may have gaps between its marks, so its centre is a mean and needn't be a level. Weight in a distant band can pull a mark far out, and the centre too.", "Densities of states are of both spins, and are converged to about 5%, except beside narrow peaks and in dips. Those at the Fermi level are averaged over about 0.1 eV, so beside a steep edge they take in its tail.", "The rest of the states lies in shells that aren't named, such as most elements' outer s, or in no orbital, as between the atoms. Most metals' empty p shells aren't projected on, so their neighbours' counts and shares take in part of that weight.", "The d shell of La is wide enough to take in part of the neighbours' states, so its weight in the filled states and at the Fermi level can be too high.", "The f shell of La is empty in the free atom, so its count is mixed in from other states, and its weight in the filled states and at the Fermi level depends much on the projection."], "structure": {"cell": {"a": 9.585, "b": 10.569, "c": 10.57}, "sites": [["La", "8l", 0, 0.3167, 0.2433], ["La", "8m", 0.1914, 0, 0.1622], ["La", "8n", 0.2798, 0.3317, 0], ["Cu", "4g", 0, 0.1767, 0], ["Cu", "4i", 0, 0, 0.3792], ["Zn", "2b", 0, 0.5, 0.5], ["Zn", "2d", 0.5, 0, 0.5]], "relaxed_in": "r²SCAN", "starting_structure": "a calculated one from the Alexandria database"}, "values": {"filled_shells": {"La 5d": {"electrons_per_atom": 2.4, "centre_eV": -1.27, "lower_mark_eV": -3.7, "upper_mark_eV": -0.2}, "La 4f": {"electrons_per_atom": 0.1, "centre_eV": -1.06, "lower_mark_eV": -3.5, "upper_mark_eV": -0.1}, "Cu 3d": {"electrons_per_atom": 9.6, "centre_eV": -3.39, "lower_mark_eV": -3.7, "upper_mark_eV": -3.1}, "Zn 3d": {"electrons_per_atom": 9.9, "centre_eV": -7.05, "lower_mark_eV": -7.2, "upper_mark_eV": -6.9}}, "states_at_the_fermi_level_per_eV_per_atom": 1.14, "mean_states_per_eV_per_atom_in_ranges_from_the_fermi_level": {"−1.5 to 0 eV": 0.96, "−0.3 to 0 eV": 1.02, "0 to 0.3 eV": 1.28, "0 to 1.5 eV": 1.51}, "shares_at_the_fermi_level_percent": {"La 5d": 74, "La 4f": 8, "Cu 3d": 2, "the rest": 16}, "states_at_the_fermi_level_per_eV_per_atom_of_its_element": {"La 5d": 1.27, "La 4f": 0.13, "Cu 3d": 0.099, "Zn 3d": 0.017}}, "ground_state": {"method": "r²SCAN", "program": "our DFT code", "energy_above_hull_meV_per_atom": 40, "magnetic_order": "none"}, "notes_on_the_results": {"notes": ["Within 1.5 eV of the Fermi level the density of states, per eV and atom and averaged over about 0.1 eV, is highest (2.09) at the upper end of that range. Within 1.5 eV of the Fermi level it is lowest (0.78) at the lower end of that range."]}, "run_times": {"this_property": ["Our DFT code, r²SCAN single point with density of states (18 atoms, 5×5×5 k-mesh, 10×10×10 k-mesh for the density of states): 3.7 min on 16 vCPUs (AMD EPYC)."]}}